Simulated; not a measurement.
{"series": "Co in the voids of amorphous mononitrides", "what_changes": "the metal", "about": "These values are gathered from the members' own records, and the series may have further members that aren't given here. A pair of members is compared in the methods that have both. The methods disagree on it if two put it in opposite orders, each by more than any stated margin, and it's otherwise too close to tell if one is within that margin. Signs are counted likewise. A percentage is null where the mean size is within the margin. Agreement between methods doesn't show that they're right.", "quantities": [{"quantity": "the mean solution energy of an extra atom that was put into a void, against its element, in eV", "methods_and_checks": ["Plane-wave PAW DFT, on paths that a learned potential proposed, in cells of 100 to 120 atoms that learned potentials quenched. The other methods are single points on them, and PBEsol's and RPBE's are scaled to their own volumes. This missed its check. It rests on three loose measurements of Cu's activation energy, with a mark of 25% on average. The last probably includes the energy of solution, and our mean top over the element is 58% under it. We found no value that we could use for amorphous Ta–N, Ta–Si–N, Ti–Si–N, W–N or a carbide. In 32 scored cases in metallic glasses the same barrier was on average 53% off, and too low in all. So these single hops' barriers and rates shouldn't be taken for those of long-range diffusion. No solution energy was checked. Sites differ, so in nitrides and carbides a case's mean solution energy has a standard error of about 0.24 eV (34% of its typical size), and its mean barrier one of 0.23 eV (18%). In other hosts those are 0.16 eV (26%) and 0.18 eV (16%)."]}, {"quantity": "the mean barrier of the lowest single hop that was found from where it came to rest, in eV", "methods_and_checks": ["Plane-wave PAW DFT, on paths that a learned potential proposed, in cells of 100 to 120 atoms that learned potentials quenched. The other methods are single points on them, and PBEsol's and RPBE's are scaled to their own volumes. This missed its check. It rests on three loose measurements of Cu's activation energy, with a mark of 25% on average. The last probably includes the energy of solution, and our mean top over the element is 58% under it. We found no value that we could use for amorphous Ta–N, Ta–Si–N, Ti–Si–N, W–N or a carbide. In 32 scored cases in metallic glasses the same barrier was on average 53% off, and too low in all. So these single hops' barriers and rates shouldn't be taken for those of long-range diffusion. No solution energy was checked. Sites differ, so in nitrides and carbides a case's mean solution energy has a standard error of about 0.24 eV (34% of its typical size), and its mean barrier one of 0.23 eV (18%). In other hosts those are 0.16 eV (26%) and 0.18 eV (16%)."]}, {"quantity": "the mean energy at that hop's top, against the guest's element, in eV", "methods_and_checks": ["Plane-wave PAW DFT, on paths that a learned potential proposed, in cells of 100 to 120 atoms that learned potentials quenched. The other methods are single points on them, and PBEsol's and RPBE's are scaled to their own volumes. This missed its check. It rests on three loose measurements of Cu's activation energy, with a mark of 25% on average. The last probably includes the energy of solution, and our mean top over the element is 58% under it. We found no value that we could use for amorphous Ta–N, Ta–Si–N, Ti–Si–N, W–N or a carbide. In 32 scored cases in metallic glasses the same barrier was on average 53% off, and too low in all. So these single hops' barriers and rates shouldn't be taken for those of long-range diffusion. No solution energy was checked. Sites differ, so in nitrides and carbides a case's mean solution energy has a standard error of about 0.24 eV (34% of its typical size), and its mean barrier one of 0.23 eV (18%). In other hosts those are 0.16 eV (26%) and 0.18 eV (16%)."], "members": [{"member": "amorphous TiN"}, {"member": "amorphous VN"}, {"member": "amorphous NbN"}, {"member": "amorphous MoN"}, {"member": "amorphous TaN"}, {"member": "amorphous WN"}]}]}